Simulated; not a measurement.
{"formula": "Y2Ni3Al9", "space_group": "Cmcm", "property": "optical response and colour of a metal", "method": {"name": "r²SCAN", "program": "dft", "known_error": "In our tests on 21 metals, its reflectance near 633 nm missed the measured one by 4 percentage points in the median, but by 19 to 28 in copper, TiN and AuAl₂, and in an earlier test by 38 in VN."}, "notes": ["The spectrum is that of independent particles, without local fields or spin–orbit coupling. The free electrons' damping isn't calculated, but taken as 0.1 eV. The transitions between bands are smeared by 0.1 eV, and their lifetimes, which would smooth peaks and dips, are left out.", "A reflectance is a flat surface's at normal incidence, and the colour is that of its mirror reflection in daylight. They and ε are means over polarisations. The film is free-standing and has that mean ε, and the sunlight is AM1.5G. The sphere is far smaller than the wavelength, and a value for a range is a mean over photon energy.", "The lowest plasmon is taken as the first energy at which ε₁ rises through zero with an ε₂ under 2, or under 5 if that zero is sharp. The strongest peak of energy loss can lie far higher. Over 8 eV ε₁ often grazes zero, so the plasmon can be many eV wide, and another zero could have counted. Its energy hasn't been tested against measurement."], "values": {"unscreened_plasma_energy_of_free_electrons_eV": 2.13, "least_unscreened_plasma_energy_over_polarisations_eV": 1.87, "polarisation_of_plasmon_and_onset": "along c", "lowest_plasmon_eV": 16.17, "interband_onset_eV": null, "reflectance_percent": {"450 nm": 56, "550 nm": 58, "633 nm": 57, "650 nm": 56}, "permittivity_at_633_nm": {"ε1": 11, "ε2": 31}, "interband_ε2": {"0.5 eV": 30, "0.75 eV": 27, "1 eV": 29, "1.25 eV": 29, "1.5 eV": 31, "2 eV": 31, "3 eV": 23, "5 eV": 8.9}, "colour_CIELAB": {"L*": 80, "a*": -1, "b*": 1, "C*": 1}, "sunlight_absorbed_by_an_opaque_piece_percent": 44, "daylight_through_a_10_nm_film_percent": 14, "width_of_hyperbolic_range_eV": 0.0, "absorption_of_a_small_sphere_in_water_um2_per_um3": {"400 to 700 nm": 9.4, "700 to 1350 nm": 3.2}, "mean_interband_ε2_from_800_to_2500_nm": 29}, "structure": {"cell": {"a": 12.754, "b": 7.467, "c": 9.229}, "sites": [["Y", "8g", 0.16, 0.1689, 0.25], ["Ni", "4a", 0, 0, 0], ["Ni", "8e", 0.329, 0, 0], ["Al", "4c", 0, 0.8726, 0.25], ["Al", "8f", 0, 0.3322, 0.0429], ["Al", "8g", 0.1061, 0.5546, 0.25], ["Al", "16h", 0.1684, 0.1665, 0.5708]], "relaxed_in": "r²SCAN", "starting_structure": "a guess, made by putting other elements into another crystal's structure, and relaxing or resizing it with learned potentials"}, "ground_state": {"method": "r²SCAN", "program": "dft", "energy_above_hull_meV_per_atom": 13, "magnetic_order": "none"}, "notes_on_the_results": {"notes": ["The free electrons' plasma energy is 2.13 eV (1.9 along a, 2.0 along b and 2.5 along c). The plasmon is given for light polarised along c, where the crystal conducts best. That polarisation's ε₁ first rises through zero at 0.53 eV, but with an ε₂ of 28 that is too damped to count as a plasmon. The lowest zero that is sharp, or has little loss, is the plasmon at 16.17 eV.", "For light polarised along c, the ε₂ of the transitions between bands is already over 1 at 0.3 eV, the lowest energy that is looked at, so no onset is given. A clear window, in which it stays under 1 just above the plasmon, is looked for only where the plasmon lies under 5 eV.", "At 633 nm, depending on the polarisation, it reflects 55% along a, 56% along b and 60% along c, a contrast of 5 points.", "The absorption of a small sphere of it in water has no strong, clear peak between 0.5 and 5 eV, but rises to 54 μm² per μm³ by 5 eV. The sphere's plasmon needs ε₁ near −3.5 and a small ε₂.", "From 2.20 eV to 3.00 eV, ε₁ is negative for one polarisation and positive for another, and that is the widest of several such stretches. But to count as hyperbolic it has to be larger in size than ε₂ in both, and no such range is 0.05 eV wide. Within that stretch it comes nearest at 2.56 eV, where ε is 3.2 + 25i along a, 4.1 + 27i along b and −3.3 + 23i along c."]}, "run_times": {"this_property": ["r²SCAN single point with independent-particle optics (28 atoms, 144 k-points, 36-point k-mesh for the optics, 286 bands, k·p interpolation between the k-points): 60 s on 16 vCPUs (AMD EPYC)."]}}